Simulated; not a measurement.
{"formula": "YGaS3", "space_group": "Ama2", "property": "point defect", "of": {"defect": "Mg on Y's site"}, "method": {"name": "r²SCAN+rVV10 supercell at one k-point, searched from several starting structures in PBEsol, corrected for its size, and set against HSE06's band edges", "program": "VASP 6.6.1, with our DFT code for the band edges and the permittivity, and pydefect 0.10.1 for the correction", "known_error": "Twenty-four acceptors' levels were 0.26 eV from measured ones on average, and mostly too deep, and localised holes were up to 0.8 eV too deep; formation energies were 0.5 eV off for Schottky and Frenkel pairs, nearly all in halides, and a like calculation of neutral oxygen vacancies was 0.8 eV off."}, "notes": ["Charges from +1 to −1 were calculated, in a supercell of 50 atoms whose images lie 10.0 Å apart. There, at one mean-value k-point, away from Γ, VASP relaxed ten defect structures with PBEsol, and then, with r²SCAN+rVV10, the best at each charge that the defect held. A relaxation stops, often at its first step in the second functional, once it is predicted to gain under 4 meV more in the first or 8 meV in the second, and that gain is counted. One that runs out of steps may have up to 50 meV left. The size correction (after Kumagai and Oba) uses a static permittivity of 5.8 to 11.4 by axis.", "The remaining notes are on the crystal's structure and ground state.", "The gap in r²SCAN+rVV10 is typically 20 to 30% too narrow, by our tests."], "caution": "Some of these results are doubtful; see the notes after them.", "values": {"host_band_gap_eV": 2.85, "stable_charges": [1, 0, -1], "transition_levels": [{"charges": "+1/0", "above_valence_band_eV": null, "below_conduction_band_eV": null}, {"charges": "0/-1", "above_valence_band_eV": 0.7, "below_conduction_band_eV": 2.14, "kind": "hole localised at the defect"}], "formation_energy_with_fermi_level_at_valence_band_top_eV": {"+1": 0.89, "0": 1.03, "-1": 1.73}, "formation_energy_with_fermi_level_in_mid_gap_eV": 0.31, "growth_for_these_energies": {"favours_the_defect": "most", "chemical_potentials_from_elements_at_0_K_eV": {"Mg": -3.52, "Y": -6.07}, "in_equilibrium_with": ["the phases into which the crystal would decompose, in its place", "solid Ga₂S₃ from the Materials Project", "solid Y₃GaS₆ from the Materials Project", "solid YS₂ (structure by analogy)", "solid MgGa₂S₄ from the Materials Project"]}, "unpaired_electrons": {"+1": 0, "0": 1, "-1": 0}, "capture_of_a_carrier": {"charge_before": 0, "captures": "electron", "zero_phonon_line_eV": 2.14, "relaxation_energy_eV": 0.68, "mean_phonon_energy_meV": 28, "huang_rhys_factor": 23.9, "classical_barrier_to_nonradiative_capture_eV": 0.78, "emission_peak_if_radiative_eV": 1.46, "emission_width_at_300_K_eV": 0.46}}, "structure": {"cell": {"a": 3.861, "b": 20.722, "c": 6.328}, "sites": [["Y", "4b", 0.25, 0.1698, 0], ["Ga", "4b", 0.25, 0.3834, 0.0646], ["S", "4b", 0.25, 0.0713, 0.7063], ["S", "4b", 0.25, 0.2822, 0.2301], ["S", "4b", 0.25, 0.39, 0.7133]], "relaxed_in": "r²SCAN+rVV10", "starting_structure": "a calculated one from the Alexandria database"}, "ground_state": {"method": "r²SCAN+rVV10", "program": "our DFT code", "energy_above_hull_meV_per_atom": 63, "magnetic_order": "none"}, "notes_on_the_results": {"notes": ["Aligned by the mean electrostatic potential, HSE06's valence-band top lies 0.38 eV below r²SCAN+rVV10's, and its conduction-band bottom 0.24 eV above r²SCAN+rVV10's, whose gap is 2.22 eV with the supercell's settings. Unless it is said below, a deep level stays put while those edges move, so its depth changes by that edge's shift.", "The level (+1/0) isn't settled, since if the localised hole comes out too deep, it comes out too near the valence band. The crossing (+1/−1) doesn't depend on that, and lies 0.42 eV above the valence-band top. At the level (0/−1) the hole is localised on a single S (one with 2 Ga and 1 Mg neighbours). Its energy is taken from the orbital that it empties, in the distorted cell with that orbital filled, since r²SCAN would spread it out, and moves with the valence-band top from r²SCAN to HSE06.", "At a charge of −1, it has 6 S at 2.55 to 2.68 Å, where Y had 6 S at 2.66 to 2.76 Å. At a charge of +1, it has 6 S at 2.50 to 2.70 Å, where Y had 6 S at 2.66 to 2.76 Å, and lies 0.4 Å off the site, and 2 S atoms have moved 0.9 to 1.0 Å off their sites, and two S have formed a bond of 2.13 Å. At a charge of 0 the defect has the localised hole. 60% of its orbital is on one S, with 16% on another S nearby. The first S's 2 bonds to Ga, of 2.30 Å, lengthen by between 0.07 and 0.10 Å, and its bond to Mg, of 2.68 Å, lengthens by 0.07 Å.", "These energies put the crystal 63 meV per atom above its competing phases of other formulas, so it is taken as level with them, which narrows the chemical potentials' range or fixes them.", "At a charge of 0 the defect can capture an electron from the conduction-band bottom, which frees 2.14 eV. The atoms then move, by 3.4 amu^½ Å in mass-weighted distance, and give 0.68 eV to phonons, so the emission peaks at 1.46 eV. Of that relaxation, 0.16 eV is the correction for the cell's size, mostly for the ions' polarisation beyond it. The motion and its forces are only those within the cell. By the forces that set off that motion, the phonons' mean energy is 28 meV, and so the Huang–Rhys factor is 24. That makes the band 0.33 eV wide at half its height in the cold, and 0.46 eV at 300 K. The two states' parabolas cross 0.78 eV up, which is the classical barrier to capture without light. Any error in HSE06's gap passes into these energies. Stiff modes rule the phonons' mean energy, so the Huang–Rhys factor is a lower bound. In our tests in GaN, this method's emission peaks were 0.15 to 0.9 eV too low.", "These numbers aren't settled, and are only for information. Counted from the valence-band top, the runs put the level (+1/0) at 0.13 eV.", "With the Fermi level less than 1.12 eV below the conduction-band bottom its energy is below zero, so it would form until it had pushed the Fermi level back. No growth is in equilibrium with so unstable a crystal. Its own atoms' chemical potentials are on average 0.06 eV higher than those that are used, and one element's may be many times that, which would shift the formation energies, but not the levels.", "The charge 0 is stable by only 0.28 eV, which is within this method's error, so it may not be stable at all. This Mg has no valence electron left to give once the defect's charge is −1, so at +1 the further holes are on the host's atoms. Only the nearest neighbours are listed, so longer bonds may be left out. HSE06 often makes so wide a gap too narrow, by a few tenths of an eV or, in the widest, by over 2 eV, so levels may lie further from one edge or both than is given, and one just inside the true gap may be missed. The edges' error also passes into the formation energies of charged states, and of those with a shallow or localised carrier."]}, "run_times": {"this_property": ["Our DFT code, r²SCAN single point, 2 runs (10 atoms): 8 s (36 k-points) and 15 s (144 k-points) on 4 vCPUs (AMD EPYC).", "Our DFT code, r²SCAN single point with band energies, 2 runs (10 atoms, 36 k-points): 12 s (bands at 9 k-points) and 25 s (bands at 61 k-points) on 4 vCPUs (AMD EPYC).", "Our DFT code, HSE06 single point with band energies (10 atoms, 36 k-points, bands at 1 k-point): 29 s on 16 vCPUs (AMD EPYC).", "Our DFT code, r²SCAN single point with band energies (10 atoms, 72 k-points, bands at 4 k-points): 17 s on 4 vCPUs (Intel Xeon).", "Our DFT code, r²SCAN DFPT Γ-point phonons, permittivity and Born charges with their ground state (10 atoms, 60 k-points, further k-points of its own for the field's response): 22 s on 16 vCPUs (AMD EPYC).", "pydefect, finite-size charge corrections, 16 runs: 2 to 3 s each on 4 vCPUs, summing to 33 s.", "Its runs, timed or not, include those on the perfect crystal, and any on an element, but not those behind its hull of competing phases."]}}